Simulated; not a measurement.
{"formula": "SrNiC2", "space_group": "Amm2", "property": "elastic stiffness", "method": {"name": "r²SCAN, from the stresses under strains of about 1% with the atoms relaxed, at 0 K", "program": "dft", "known_error": "In our tests of r²SCAN on semiconductors and insulators without moments, the bulk modulus was typically 6% from the measured one (167 crystals), and the shear modulus 4%, mostly too high (57)."}, "notes": ["The constants are the independent ones, in Voigt's notation, with x along a and y in the plane of a and b.", "The first three moduli are a polycrystal's, as Hill's means of Reuss's and Voigt's bounds, and they give the sound speeds and the Debye temperature. The hydrostatic bulk modulus is a single crystal's, in the limit of zero pressure. The minimum conductivity is Cahill's estimate of what vibrations alone would carry in the same solid fully disordered, at high temperature, and isn't the crystal's.", "An elastically stable crystal can still have unstable vibrations.", "The remaining notes are on the crystal's structure and ground state.", "In an intermetallic compound, boride, carbide or silicide of a transition metal, the gap in r²SCAN can be too wide as well as too narrow."], "structure": {"cell": {"a": 4.01, "b": 4.573, "c": 6.119}, "sites": [["Sr", "2a", 0, 0, 0], ["Ni", "2b", 0.5, 0, 0.3805], ["C", "4e", 0.5, 0.1452, 0.6871]], "relaxed_in": "r²SCAN", "starting_structure": "a calculated one from the Alexandria database"}, "values": {"bulk_modulus_GPa": 108, "shear_modulus_GPa": 71.9, "young_modulus_GPa": 176, "poisson_ratio": 0.23, "elastically_stable": true, "elastic_constants_GPa": {"C11": 152, "C12": 45.9, "C13": 52.7, "C22": 272, "C23": 78.4, "C33": 229, "C44": 113, "C55": 54.7, "C66": 51.9}, "density_g_per_cm3": 5.04, "hydrostatic_bulk_modulus_GPa": 103, "bulk_modulus_bounds_GPa": [103, 112], "shear_modulus_bounds_GPa": [68.3, 75.5], "universal_anisotropy_index": 0.61, "bulk_over_shear_modulus": 1.5, "young_moduli_along_x_y_z_GPa": [136, 239, 195], "linear_compressibilities_along_x_y_z_per_TPa": [5.1, 2.1, 2.47], "longitudinal_sound_speed_km_per_s": 6.35, "transverse_sound_speed_km_per_s": 3.78, "mean_sound_speed_km_per_s": 4.18, "debye_temperature_K": 516, "minimum_lattice_thermal_conductivity_W_per_m_K": 1.3}, "ground_state": {"method": "r²SCAN", "program": "dft", "energy_above_hull_meV_per_atom": 0, "magnetic_order": "none"}, "run_times": {"this_property": ["r²SCAN relaxation in a fixed cell for the elastic constants, 6 runs (4 atoms, 6,498 k-points): from 91 s (5 steps) to 2.4 min (6 steps) on 16 vCPUs (AMD EPYC), summing to 12 min."]}}